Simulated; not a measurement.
{"formula": "La2CuScS5", "space_group": "Pnma", "property": "band gap under pressure", "method": {"name": "r²SCAN, from cells of slightly less and more volume with the shape and atoms relaxed, at 0 K", "program": "dft", "known_error": "In our tests of r²SCAN on nine mostly stiff crystals without moments, the gap's dE/d ln V was on average 1.0 eV from the measured one and its dE/dP 7 meV per GPa, though a soft crystal's error per GPa can be many times that."}, "notes": ["The remaining notes are on the crystal's structure and ground state.", "r²SCAN puts Cu's and Ag's filled d levels too high, so such a compound's gap is typically 0.6 to 1.1 eV too narrow, and can close."], "values": {"gap_slope_with_pressure_meV_per_GPa": -17.5, "gap_slope_with_log_volume_eV": 1.44, "least_direct_gap_slope_with_log_volume_eV": 1.44, "hydrostatic_bulk_modulus_GPa": 82.3}, "structure": {"cell": {"a": 11.513, "b": 3.917, "c": 16.993}, "sites": [["La", "4c", 0.0177, 0.25, 0.1784], ["La", "4c", 0.3669, 0.25, 0.0938], ["Cu", "4c", 0.4149, 0.25, 0.4995], ["Sc", "4c", 0.3057, 0.25, 0.8629], ["S", "4c", 0.0111, 0.25, 0.6943], ["S", "4c", 0.1038, 0.25, 0.9275], ["S", "4c", 0.117, 0.25, 0.4602], ["S", "4c", 0.2565, 0.25, 0.2764], ["S", "4c", 0.3169, 0.25, 0.615]], "relaxed_in": "r²SCAN", "starting_structure": "a guess, made by putting other elements into another crystal's structure, and relaxing or resizing it with learned potentials"}, "ground_state": {"method": "r²SCAN", "program": "dft", "energy_above_hull_meV_per_atom": 0, "band_gap_eV": 0.72, "magnetic_order": "none"}, "notes_on_the_results": {"notes": ["With 2% less and more volume (steps of 0.02 in ln V), and the shape and atoms relaxed, the pressure changes by +1.71 and −1.58 GPa, which is a bulk modulus of 82.3 GPa. Each 1% of volume changes a by 0.37%, b by 0.24% and c by 0.40%.", "The r²SCAN gap changes by −31 meV when squeezed and by +26 meV when stretched, so dE/d ln V is 1.44 eV and dE/dP is −17.5 meV per GPa.", "The gap stays direct, so the least direct gap has nearly the same slope."]}, "run_times": {"this_property": ["r²SCAN relaxation in a fixed cell, 6 runs (36 atoms, 60 k-points): from 27 s (3 steps) to 1.9 min (5 steps) on 16 vCPUs, summing to 5.6 min.", "r²SCAN single point with band energies, 3 runs (36 atoms, 32 k-points, bands at 21 k-points): 23 to 34 s each on 16 vCPUs, summing to 90 s.", "Together these used 1.9 vCPU-hours."]}}